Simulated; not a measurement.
{"formula": "Ni3AsP", "space_group": "P2_1/c", "property": "Bader charges", "method": {"name": "r²SCAN, with Bader's analysis of the density", "program": "our DFT code", "known_error": "In our tests on over 100 crystals, our DFT code's and VASP's mean charges of an element differed by 0.01 e in the median, and by about 0.3 e at most, in perchlorates, where our DFT code's match a calculation with all the electrons."}, "notes": ["Sites are numbered by element in the order of the structure's list, and are given only where an element's atoms differ by 0.05 e or more.", "A Bader charge is not an oxidation state: in a salt it's usually smaller, and in an alloy it also counts how the atoms share the space.", "Our own script averages the atoms' charges, and gives any maximum of the density on a bond between two like atoms of a non-metal or metalloid to those atoms.", "Electrons between the atoms, as in an electride, count as an atom's unless the density has a maximum there."], "values": {"mean_charges_e": {"Ni": 0.17, "As": -0.16, "P": -0.34}, "charges_of_unlike_sites_e": {"Ni1": 0.06, "Ni2": 0.24, "Ni3": 0.2}, "mean_basin_volumes_Å3": {"Ni": 10.6, "As": 18.0, "P": 13.4}}, "structure": {"cell": {"a": 6.36, "b": 5.543, "c": 7.225, "beta": 97.05}, "sites": [["Ni", "4e", 0.0938, 0.1388, 0.1127], ["Ni", "4e", 0.1977, 0.5366, 0.941], ["Ni", "4e", 0.277, 0.0435, 0.8161], ["As", "4e", 0.4553, 0.2443, 0.593], ["P", "4e", 0.0752, 0.7439, 0.6622]], "relaxed_in": "r²SCAN", "starting_structure": "a calculated one from the Alexandria database"}, "ground_state": {"method": "r²SCAN", "program": "our DFT code", "energy_above_hull_meV_per_atom": 75, "magnetic_order": "none"}, "run_times": {"this_property": ["Our DFT code, r²SCAN single point with Bader charges (20 atoms, 336 k-points): 88 s on 16 vCPUs (Intel Xeon)."]}}